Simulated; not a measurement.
{"subject": "A step of wet etching: the Ge–H bond of Ge(GeH₃)(OH)₂–H, attacked in water by water, with 3 further water molecules", "context": "The cluster is a free molecule that stands for one site of germanium, with no lattice to hold it. The etchant is met in rinses and every aqueous bath. Clusters and etchants are crossed systematically, so this needn't be a workable etch, and one step's rate isn't a film's etch rate.", "cluster_smiles": "[OH][Ge:1]([OH])([GeH3])[H:2]", "etchant_smiles": "[OH2:3]", "numbered_atoms": "1 is the centre, 2 leaves it, and 3 or an atom like it attacks. Protons on N, O, S and halogens are free to move, so the names are of the starting forms.", "total_charge": 0, "method": {"search": "A learned potential (OrbMol-v2), with a correction for the solvent that we fitted to DFT, searched at random for the complexes, intermediates and saddles, with protons passing directly or by way of the other molecules. It kept only paths on which the named etchant breaks the named bond, though a water may bind the centre too, and which leave the cluster's other bonds whole. So an attack by another of the molecules, on another bond or on a capping group may be faster. Most of that search ran on a quicker network that we taught to copy the potential, which then refined the lowest. All structures are closed shells, so no path by way of radicals, or of the solid's own electrons and holes, was searched.", "structures_and_vibrations": "B3LYP-D4 in PySCF, in a C-PCM continuum of water with SMD's radii (but at least 2 Å for metals), then converged the lowest candidates, followed each saddle downhill to both its ends by relaxations in short steps, and gave the vibrations, by differences of its forces. Its basis is def2-SVP on H to F, and def2-TZVP on heavier atoms without the main groups' f functions, with diffuse functions on N, chalcogens and halogens. Every structure, vibration and energy here is from DFT or beyond. ", "energies": "Final energies are single points by PySCF, in the def2-TZVPD basis with density fitting, in SMD's continuum of water at 25 °C, with SMD18's radii for Br and I and at least 2 Å for each metal. Elements past Kr have def2's scalar-relativistic core potentials, and there is no other relativity, no spin–orbit coupling and no counterpoise correction. The second continuum is C-PCM, with 1.2 times the van der Waals radii (1.32 Å for H, and at least 2.4 Å for metals) and no surface tensions. The values in a vacuum are on the same structures. There most ions with two or more negative charges don't bind their last electrons, which only the basis holds in. CCSD(T) is a composite estimate of its basis limit in a vacuum, with ωB97M-V's solvation energy added: Hartree–Fock in quadruple zeta, MP2's correlation extrapolated from triple and quadruple zeta (both by PySCF), and Psi4's DLPNO-CCSD(T) less its local MP2 in triple zeta, with its normal cut-offs, but for a tight one on pairs and looser ones on triples. The bases are jun-cc-pV(n+d)Z for H, B to F and Al to Cl, cc-pwCVnZ for the d block, and aug-cc-pwCVnZ less its highest diffuse shell for the heavier p block, with core potentials from Cu on. The d block's outer cores and the heavier p block's d shells are correlated, and other cores are frozen. On 14 small reactions of ours, the local approximation was 0.014 eV (0.6% of their mean size) from canonical CCSD(T) on average, and at most 0.04 eV (3%), and bound every complex a little too weakly.", "charges_and_bond_orders": "Charges, Wiberg's bond orders (both in intrinsic atomic orbitals) and frontier levels are ωB97M-V's in SMD. Atoms are numbered by their lines in that point's own structure, and angles are in degrees.", "free_energies": "A free energy adds to each method's energy the zero-point and thermal terms of a rigid rotor and harmonic oscillator, with Grimme's free-rotor entropy for soft modes, at 1 mol/L. Each state is the lowest arrangement that was found for it, with no symmetry number or entropy of conformers, so values are for one bond. Changes of conformer and of hydrogen bonds, the moves of protons away from an intermediate's centre or within the reactants' and products' complexes, and a metal's uptake of water are all taken to be fast.", "barriers_and_rates": "The barrier is the largest rise in free energy along the path, from the separate reactants, their complex, or any intermediate that is reached before that rise's top. B3LYP-D4, with estimated thermal terms, judges which minima off the path are so reached. But where such a minimum seemed deep enough to raise the barrier, and its way in lay within about 30 kJ/mol of that top, ωB97M-V at 25 °C settles it for all methods. Every method's barrier is along the path that is lowest by ωB97M-V, which needn't be its own lowest. Rates are Eyring's, with no tunnelling or recrossing. The continuum is that of pure water at 25 °C at every temperature, which is a rough stand-in for a hot or concentrated bath, and its own entropy is counted in the energy. Bringing molecules together costs a gas's entropy here, so a barrier from the separate reactants probably grows too fast with temperature, by roughly 15 kJ/mol in 100 K, and these rates give no reliable activation energy."}, "known_errors": "These calculations missed their check against measurements, in every method. On 31 measured rates of molecules in water, ωB97M-V's barriers are 13 kJ/mol (17%) off on average, which is over a hundredfold in rate. It orders 49 of 53 clearly different pairs of molecules' rates rightly, but its differences are about as far off as the measured ones are large. Against 19 etch rates of Si, Ge and their compounds, each taken as one site's barrier, it's 27 kJ/mol (30%) off, and orders only 16 of 21 clear pairs rightly, so it doesn't predict selectivities. Its 22 activation energies are 30 kJ/mol (51%) too low on average. No molecule tested an oxidation, fluoride's attack on Si, or any bond of Si or Ge but Si–O, and nothing tested HfO₂, ZrO₂, a low-k film or any III–V compound but AlN. For bonds of Ge, ωB97M-V rightly makes SiGe slower than Si in TMAH, but with a barrier 40 kJ/mol (46%) too high. That of Ge in H₂O₂ is 57 (83%) too high, which wrongly makes it slower than Si there, though it really etches far faster. In our own tests, three new searches in place of the one, with an earlier and less thorough way of following them up, moved 102 barriers by 4 kJ/mol (6%) on average, 13 of them by over 10, and by at most 26. Converging and vibrating the structures again in a triple-zeta basis on every atom moved 21 smaller cases' barriers by 1.2 kJ/mol (1.4%) on average, and by at most 4. The forces leave out the grid's response. Adding it, on a finer grid, moved 34 structures' free energies by 0.3 kJ/mol on average (0.4% of a typical barrier), and by at most 3.", "separate_reactants": {"about": "The zero of every level is the cluster alone at 1 mol/L, and the etchant together with its waters at 13.8 mol/L, which is pure water's 55.3 shared among such clusters, each in the continuum.", "cluster": {"centre": "Ge2", "centre's_charge": 1.05, "centre's_neighbours": [{"atoms": "Ge2–H6", "group": "H, which leaves", "length_ang": 1.534, "bond_order": 0.93, "charge": -0.1}, {"atoms": "Ge2–O1", "group": "OH", "length_ang": 1.823, "bond_order": 0.74, "charge": -0.89, "hydrogen_bonds_accepted": 0, "angle_from_the_leaving_atom": 103}, {"atoms": "Ge2–O3", "group": "OH", "length_ang": 1.823, "bond_order": 0.74, "charge": -0.89, "hydrogen_bonds_accepted": 0, "angle_from_the_leaving_atom": 103}, {"atoms": "Ge2–Ge4", "group": "GeH₃", "length_ang": 2.439, "bond_order": 0.94, "charge": 0.25, "angle_from_the_leaving_atom": 121}], "highest_filled_eV": -9.793, "lowest_empty_eV": 1.009}, "etchant_with_its_waters": {"molecules": "4 H₂O", "highest_filled_eV": -11.552}}, "mechanism": "associative: the centre takes a new group, and the bond breaks afterwards", "lowest_path_found": [{"point": "the reactants' complex", "molecules": "Ge₂H₆O₂ + 4 H₂O", "free_energy_at_25_C_kJ_per_mol": {"ωB97M-V": 12.5, "PBE0-D3(BJ)": 8.2, "r²SCAN-D4": 7.3, "LC-ωPBE-D3(BJ)": 12.3, "ωB97M-V in C-PCM": 8.6}, "energy_without_thermal_terms_by_ωB97M-V_kJ_per_mol": -36.2, "centre": "Ge2", "centre's_charge": 1.02, "centre's_neighbours": [{"atoms": "Ge2–H5", "group": "H, which leaves", "length_ang": 1.538, "bond_order": 0.92, "charge": -0.1}, {"atoms": "Ge2–O1", "group": "OH", "length_ang": 1.823, "bond_order": 0.74, "charge": -0.86, "hydrogen_bonds_accepted": 1, "angle_from_the_leaving_atom": 108}, {"atoms": "Ge2–O3", "group": "OH", "length_ang": 1.822, "bond_order": 0.74, "charge": -0.86, "hydrogen_bonds_accepted": 1, "angle_from_the_leaving_atom": 103}, {"atoms": "Ge2–Ge4", "group": "GeH₃", "length_ang": 2.433, "bond_order": 0.95, "charge": 0.27, "angle_from_the_leaving_atom": 121}]}, {"point": "saddle 1", "what": "Between the two ends of its descents, Ge2–O6 forms, H16 moves from O6 to O9 and H22 moves from O9 to O7.", "unstable_mode_per_cm": "677i", "that_mode_mostly_changes": ["O9–H22", "O7–H22"], "free_energy_at_25_C_kJ_per_mol": {"ωB97M-V": 94.3, "PBE0-D3(BJ)": 84.5, "r²SCAN-D4": 74.8, "LC-ωPBE-D3(BJ)": 92.2, "ωB97M-V in C-PCM": 96.9}, "energy_without_thermal_terms_by_ωB97M-V_kJ_per_mol": 53.0, "note": "By ωB97M-V, with the thermal terms, it lies under a neighbouring minimum, and so is no barrier from that side.", "centre": "Ge2", "centre's_charge": 1.04, "centre's_neighbours": [{"atoms": "Ge2–H5", "group": "H, which leaves", "length_ang": 1.542, "bond_order": 0.89, "charge": -0.13}, {"atoms": "Ge2–O1", "group": "OH", "length_ang": 1.95, "bond_order": 0.55, "charge": -0.97, "hydrogen_bonds_accepted": 0, "angle_from_the_leaving_atom": 90}, {"atoms": "Ge2–O3", "group": "OH", "length_ang": 1.871, "bond_order": 0.63, "charge": -0.84, "hydrogen_bonds_accepted": 1, "angle_from_the_leaving_atom": 115}, {"atoms": "Ge2–Ge4", "group": "GeH₃", "length_ang": 2.442, "bond_order": 0.92, "charge": 0.21, "angle_from_the_leaving_atom": 128}, {"atoms": "Ge2–O6", "group": "OH", "length_ang": 2.049, "bond_order": 0.43, "charge": -0.87, "hydrogen_bonds_accepted": 1, "angle_from_the_leaving_atom": 89}], "other_changing_bonds": [{"atoms": "O6–H16", "length_ang": 1.406, "bond_order": 0.28}, {"atoms": "O7–H22", "length_ang": 1.168, "bond_order": 0.46}, {"atoms": "O9–H16", "length_ang": 1.077, "bond_order": 0.57}, {"atoms": "O9–H22", "length_ang": 1.256, "bond_order": 0.38}], "other_imaginary_modes_counted_as_real_per_cm": ["25i"]}, {"point": "intermediate 1", "what": "an adduct", "molecules": "Ge₂H₇O₃⁻ + H₃O⁺ + 2 H₂O", "free_energy_at_25_C_kJ_per_mol": {"ωB97M-V": 103.0, "PBE0-D3(BJ)": 96.2, "r²SCAN-D4": 84.3, "LC-ωPBE-D3(BJ)": 104.8, "ωB97M-V in C-PCM": 100.7}, "energy_without_thermal_terms_by_ωB97M-V_kJ_per_mol": 45.1, "centre": "Ge2", "centre's_charge": 1.02, "centre's_neighbours": [{"atoms": "Ge2–H5", "group": "H, which leaves", "length_ang": 1.542, "bond_order": 0.89, "charge": -0.14}, {"atoms": "Ge2–O1", "group": "OH", "length_ang": 1.896, "bond_order": 0.6, "charge": -0.82, "hydrogen_bonds_accepted": 1, "angle_from_the_leaving_atom": 121}, {"atoms": "Ge2–O3", "group": "OH", "length_ang": 1.976, "bond_order": 0.51, "charge": -0.9, "hydrogen_bonds_accepted": 1, "angle_from_the_leaving_atom": 86}, {"atoms": "Ge2–Ge4", "group": "GeH₃", "length_ang": 2.435, "bond_order": 0.94, "charge": 0.24, "angle_from_the_leaving_atom": 127}, {"atoms": "Ge2–O9", "group": "OH", "length_ang": 1.997, "bond_order": 0.49, "charge": -0.91, "hydrogen_bonds_accepted": 1, "angle_from_the_leaving_atom": 85}]}, {"point": "saddle 2", "what": "Between the two ends of its descents, Ge2–H5 breaks and H21 moves from O9 to H5.", "unstable_mode_per_cm": "1035i", "that_mode_mostly_changes": ["O9–H21", "H5–H21"], "free_energy_at_25_C_kJ_per_mol": {"ωB97M-V": 148.1, "PBE0-D3(BJ)": 134.3, "r²SCAN-D4": 117.2, "LC-ωPBE-D3(BJ)": 151.4, "ωB97M-V in C-PCM": 144.2}, "energy_without_thermal_terms_by_ωB97M-V_kJ_per_mol": 106.4, "centre": "Ge2", "centre's_charge": 1.22, "centre's_neighbours": [{"atoms": "Ge2–H5", "group": "H, which leaves", "length_ang": 1.82, "bond_order": 0.38, "charge": -0.26}, {"atoms": "Ge2–O1", "group": "OH", "length_ang": 1.889, "bond_order": 0.62, "charge": -0.93, "hydrogen_bonds_accepted": 0, "angle_from_the_leaving_atom": 177}, {"atoms": "Ge2–O3", "group": "OH", "length_ang": 1.847, "bond_order": 0.67, "charge": -0.84, "hydrogen_bonds_accepted": 1, "angle_from_the_leaving_atom": 84}, {"atoms": "Ge2–Ge4", "group": "GeH₃", "length_ang": 2.443, "bond_order": 0.89, "charge": 0.26, "angle_from_the_leaving_atom": 87}, {"atoms": "Ge2–O6", "group": "OH", "length_ang": 1.846, "bond_order": 0.67, "charge": -0.84, "hydrogen_bonds_accepted": 1, "angle_from_the_leaving_atom": 84}], "other_changing_bonds": [{"atoms": "H5–H21", "length_ang": 1.019, "bond_order": 0.38}, {"atoms": "O9–H21", "length_ang": 1.221, "bond_order": 0.43}]}, {"point": "the products' complex", "molecules": "Ge₂H₆O₃ + H₂ + 3 H₂O", "free_energy_at_25_C_kJ_per_mol": {"ωB97M-V": -5.0, "PBE0-D3(BJ)": -0.4, "r²SCAN-D4": -10.7, "LC-ωPBE-D3(BJ)": -0.9, "ωB97M-V in C-PCM": -9.2}, "energy_without_thermal_terms_by_ωB97M-V_kJ_per_mol": -31.4, "centre": "Ge2", "centre's_charge": 1.34, "centre's_neighbours": [{"atoms": "Ge2–H5", "group": "H₂, which leaves", "length_ang": 3.938, "bond_order": 0, "charge": 0.0}, {"atoms": "Ge2–O1", "group": "OH", "length_ang": 1.827, "bond_order": 0.69, "charge": -0.85, "hydrogen_bonds_accepted": 1}, {"atoms": "Ge2–O3", "group": "OH", "length_ang": 1.793, "bond_order": 0.79, "charge": -0.9, "hydrogen_bonds_accepted": 0}, {"atoms": "Ge2–Ge4", "group": "GeH₃", "length_ang": 2.432, "bond_order": 0.93, "charge": 0.29}, {"atoms": "Ge2–O7", "group": "OH", "length_ang": 1.796, "bond_order": 0.78, "charge": -0.91, "hydrogen_bonds_accepted": 0}], "imaginary_modes_counted_as_real_per_cm": ["51i"]}], "barrier": {"at_25_C_kJ_per_mol": {"ωB97M-V": 148.1, "PBE0-D3(BJ)": 134.3, "r²SCAN-D4": 117.2, "LC-ωPBE-D3(BJ)": 151.4, "ωB97M-V in C-PCM": 144.2}, "range_over_the_methods_kJ_per_mol": 34.2, "that_range_as_percent_of_ωB97M-V's_barrier": 23, "by_ωB97M-V_it_runs": "from the separate reactants to saddle 2", "its_parts_by_ωB97M-V_kJ_per_mol": {"energy_in_a_vacuum": 79.3, "the_continuum": 27.1, "zero_point_energy": -5.4, "thermal_enthalpy": -2.8, "minus_T_times_entropy": 49.9}, "the_same_rise_by_the_structures'_B3LYP-D4_kJ_per_mol": 146.0}, "rates": [{"celsius": 25, "barrier_by_ωB97M-V_kJ_per_mol": 148.1, "log10_of_the_rate_per_second_in_pure_water": {"ωB97M-V": -13.2, "PBE0-D3(BJ)": -10.7, "r²SCAN-D4": -7.7, "LC-ωPBE-D3(BJ)": -13.7, "ωB97M-V in C-PCM": -12.5}}, {"celsius": 80, "barrier_by_ωB97M-V_kJ_per_mol": 157.8, "log10_of_the_rate_per_second_in_pure_water": {"ωB97M-V": -10.5, "PBE0-D3(BJ)": -8.4, "r²SCAN-D4": -5.9, "LC-ωPBE-D3(BJ)": -10.9, "ωB97M-V in C-PCM": -9.9}}, {"celsius": 160, "barrier_by_ωB97M-V_kJ_per_mol": 171.9, "log10_of_the_rate_per_second_in_pure_water": {"ωB97M-V": -7.8, "PBE0-D3(BJ)": -6.1, "r²SCAN-D4": -4.1, "LC-ωPBE-D3(BJ)": -8.2, "ωB97M-V in C-PCM": -7.3}}], "another_path": {"mechanism": "direct: no adduct of the new group was found to lie on the path", "points": ["the reactants' complex", {"point": "saddle 3", "what": "Between the two ends of its descents, Ge2–O6 forms, Ge2–H5 breaks, H18 moves from O6 to O7, H21 moves from O9 to H5 and H22 moves from O7 to O9.", "unstable_mode_per_cm": "1056i", "that_mode_mostly_changes": ["H5–H21", "O9–H21"], "free_energy_at_25_C_kJ_per_mol": {"ωB97M-V": 152.9, "PBE0-D3(BJ)": 139.7, "r²SCAN-D4": 122.6, "LC-ωPBE-D3(BJ)": 155.8, "ωB97M-V in C-PCM": 152.9}, "energy_without_thermal_terms_by_ωB97M-V_kJ_per_mol": 110.6, "centre": "Ge2", "centre's_charge": 1.22, "centre's_neighbours": [{"atoms": "Ge2–H5", "group": "H, which leaves", "length_ang": 1.864, "bond_order": 0.39, "charge": -0.28}, {"atoms": "Ge2–O1", "group": "OH", "length_ang": 1.884, "bond_order": 0.6, "charge": -0.94, "hydrogen_bonds_accepted": 0, "angle_from_the_leaving_atom": 169}, {"atoms": "Ge2–O3", "group": "OH", "length_ang": 1.842, "bond_order": 0.68, "charge": -0.84, "hydrogen_bonds_accepted": 1, "angle_from_the_leaving_atom": 83}, {"atoms": "Ge2–Ge4", "group": "GeH₃", "length_ang": 2.444, "bond_order": 0.89, "charge": 0.25, "angle_from_the_leaving_atom": 88}, {"atoms": "Ge2–O6", "group": "OH", "length_ang": 1.851, "bond_order": 0.66, "charge": -0.86, "hydrogen_bonds_accepted": 1, "angle_from_the_leaving_atom": 86}], "other_changing_bonds": [{"atoms": "H5–H21", "length_ang": 1.066, "bond_order": 0.34}, {"atoms": "O9–H21", "length_ang": 1.176, "bond_order": 0.47}]}, "the products' complex"], "barrier_at_25_C_kJ_per_mol": {"ωB97M-V": 152.9, "PBE0-D3(BJ)": 139.7, "r²SCAN-D4": 122.6, "LC-ωPBE-D3(BJ)": 155.8, "ωB97M-V in C-PCM": 152.9}}, "net_reaction": {"about": "That bond's reaction with the neutral reagent, between separate molecules in the continuum with no explicit water, each at 1 mol/L but for water, which is pure. Against eight measured equilibria, ωB97M-V's net reactions are 28 kJ/mol (109%) too favourable for the four in which HF replaces a borate's OH, and 6 (47%) off on average for the rest.", "smiles": "O + [OH][GeH]([OH])[GeH3] >> [H][H] + [OH][Ge]([OH])([OH])[GeH3]", "free_energy_at_25_C_kJ_per_mol": {"ωB97M-V": -26.3, "PBE0-D3(BJ)": -20.5, "r²SCAN-D4": -33.1, "LC-ωPBE-D3(BJ)": -21.9, "CCSD(T)": -24.6, "ωB97M-V in C-PCM": -30.2}, "energy_without_thermal_terms_by_ωB97M-V_kJ_per_mol": -11.9}, "other_saddles_or_held_points": {"about": "These are the structures' own B3LYP-D4 energies, with no thermal terms, above the reactants' complex. None is on the paths above.", "list": [{"between": ["the reactants' complex", "an adduct"], "is_a_saddle": true, "energy_kJ_per_mol": 89.3, "changing_bonds_ang": ["O–H 1.11", "Ge–O 2.46", "O–H 1.34", "O–H 1.34", "O–H 1.12"]}, {"between": ["an adduct", "a side reaction's product"], "is_a_saddle": true, "energy_kJ_per_mol": 90.3, "changing_bonds_ang": ["O–Ge 2.41", "O–H 1.13", "O–H 1.34", "O–H 1.32", "O–H 1.12"]}, {"between": ["an adduct", "an adduct"], "is_a_saddle": true, "energy_kJ_per_mol": 93.3, "changing_bonds_ang": ["O–H 1.25", "O–H 1.18"]}, {"between": ["the products' complex", "a side reaction's product"], "is_a_saddle": true, "energy_kJ_per_mol": 147.9, "changing_bonds_ang": ["Ge–H 1.83", "H–H 1.02", "O–H 1.22"]}]}, "starts_in_the_search": 9841, "series": ["Ge–H, with OH or GeH₃ on the centre, in which what changes is the number of GeH₃ groups on the centre", "Ge(GeH₃)–H, with H or OH on the centre, in which what changes is the number of OH groups on the centre", "Ge(GeH₃)(OH)₂–H with each etchant"], "structures_ang": {"the separate cluster": ["O -1.047 -1.792 -0.688", "Ge -0.960 -0.060 -0.128", "O -1.459 -0.061 1.626", "Ge 1.295 0.834 -0.391", "H -0.234 -2.281 -0.481", "H -2.161 0.590 -0.828", "H -0.713 -0.266 2.212", "H 1.329 2.286 0.114", "H 2.259 -0.032 0.440", "H 1.692 0.783 -1.876"], "the reactants' complex": ["O 1.346 -0.438 0.543", "Ge 0.789 -0.100 -1.159", "O -0.651 1.007 -1.012", "Ge 0.163 -2.257 -2.093", "H 1.840 0.789 -1.845", "O -0.034 3.199 0.474", "O -0.747 -1.457 1.954", "O -2.620 -0.458 0.222", "O 2.038 1.933 1.738", "H 1.663 0.389 0.989", "H 1.319 2.473 1.320", "H 1.428 -3.103 -2.318", "H -0.561 -2.036 -3.432", "H -0.773 -2.971 -1.103", "H -0.774 3.397 1.068", "H -0.334 2.423 -0.067", "H -1.421 0.521 -0.620", "H -0.661 -2.422 1.956", "H -2.932 -1.168 -0.360", "H -2.005 -0.902 0.860", "H 2.865 2.308 1.400", "H 0.063 -1.126 1.483"], "saddle 1": ["O -0.679 1.373 2.715", "Ge -1.336 0.934 0.932", "O 0.024 1.961 0.160", "Ge -0.933 -1.466 1.131", "H -2.635 1.707 1.234", "O -2.019 0.630 -0.975", "O 1.512 0.588 -1.455", "O 2.786 -1.316 -0.084", "O -0.407 -0.358 -2.580", "H 0.144 0.904 2.918", "H 0.525 2.376 0.880", "H -0.838 -2.186 -0.230", "H -2.061 -2.133 1.949", "H 0.390 -1.702 1.897", "H -2.393 1.444 -1.345", "H -1.148 0.050 -1.914", "H 1.006 1.162 -0.782", "H 1.999 -0.110 -0.931", "H 3.620 -1.013 0.311", "H 2.242 -1.596 0.671", "H -0.440 -1.321 -2.464", "H 0.641 0.072 -2.038"], "intermediate 1": ["O -0.335 1.385 -0.338", "Ge -0.524 -0.181 0.714", "O 1.012 0.497 1.756", "Ge -2.234 0.044 2.433", "H 0.354 -1.420 0.442", "O 1.532 0.753 -1.907", "O 0.017 -1.167 -2.716", "O 3.049 0.237 0.092", "O -1.713 -0.925 -0.708", "H -1.115 1.487 -0.906", "H 0.881 1.405 2.071", "H -2.399 -1.281 3.205", "H -1.856 1.148 3.442", "H -3.593 0.402 1.794", "H 0.773 1.147 -1.301", "H 1.067 -0.081 -2.284", "H -0.691 -1.112 -1.999", "H 0.359 -2.073 -2.676", "H 3.370 -0.672 0.184", "H 2.323 0.342 0.789", "H -2.504 -0.392 -0.882", "H 2.226 0.458 -1.206"], "saddle 2": ["O 0.952 0.356 -2.699", "Ge 0.679 -0.315 -0.954", "O -1.112 -0.672 -1.227", "Ge 2.398 -2.048 -1.055", "H 0.337 -0.893 0.738", "O 0.967 1.315 -0.136", "O -0.194 2.319 2.069", "O -3.113 -0.205 0.503", "O -1.138 -0.132 2.241", "H 0.351 1.087 -2.914", "H -1.325 -0.553 -2.167", "H 3.381 -1.799 0.106", "H 3.159 -2.055 -2.394", "H 1.705 -3.406 -0.837", "H 1.277 1.958 -0.794", "H -1.984 -0.117 1.693", "H 0.298 2.030 1.254", "H 0.488 2.541 2.720", "H -3.511 0.660 0.320", "H -2.436 -0.341 -0.213", "H -0.333 -0.559 1.428", "H -0.846 0.829 2.317"], "the products' complex": ["O -0.398 0.540 -1.142", "Ge 0.083 -1.086 -0.462", "O -1.170 -1.352 0.792", "Ge 0.137 -2.889 -2.093", "H 1.855 0.949 -3.331", "O 1.552 0.802 2.490", "O 1.691 -0.865 0.309", "O -1.187 0.843 2.489", "O -1.556 2.478 0.378", "H 0.249 0.864 -1.791", "H -1.214 -0.616 1.450", "H -1.239 -2.953 -2.771", "H 1.235 -2.564 -3.116", "H 0.446 -4.199 -1.355", "H 1.859 1.700 2.294", "H 2.259 0.802 -2.702", "H -1.159 1.806 -0.232", "H 1.664 -0.237 1.076", "H -1.774 0.973 3.250", "H 0.572 0.882 2.584", "H -1.437 1.527 1.814", "H -2.467 2.594 0.069"], "saddle 3": ["O 1.015 0.711 -2.438", "Ge 0.823 -0.208 -0.804", "O -0.999 -0.206 -1.072", "Ge 2.183 -2.207 -1.161", "H 0.361 -0.914 0.858", "O 1.510 1.227 0.143", "O -0.482 2.579 1.458", "O -3.051 -0.550 0.625", "O -1.084 0.124 2.221", "H 1.952 0.827 -2.655", "H -1.189 0.139 -1.959", "H 3.167 -2.330 0.018", "H 2.963 -2.157 -2.490", "H 1.243 -3.427 -1.157", "H 1.799 0.924 1.019", "H -1.950 -0.105 1.756", "H -1.161 2.952 0.875", "H 0.227 2.243 0.854", "H -3.722 0.133 0.469", "H -2.377 -0.431 -0.097", "H -0.306 -0.424 1.530", "H -0.924 1.100 2.009"]}, "run_times": ["search by a learned potential (OrbMol-v2) plus a model of solvation, 3 runs (11 to 22 atoms): 94 to 1,294 s each on 16 vCPUs (AMD EPYC).", "convergence of saddles, with the descents to their ends, by B3LYP-D4 in C-PCM water, in PySCF, 11 runs (22 atoms): 53 to 1,511 s each on 8 vCPUs (AMD EPYC, Intel Xeon).", "relaxation of the lowest candidates by B3LYP-D4 in C-PCM water, in PySCF, 3 runs (22 atoms): 305 to 423 s each on 8 vCPUs (AMD EPYC, Intel Xeon).", "vibrations by B3LYP-D4 in C-PCM water, in PySCF, 6 runs (22 atoms): 433 to 642 s each on 16 vCPUs (AMD EPYC).", "def2-TZVPD single points in PySCF, in four functionals in SMD water, and in ωB97M-V also in C-PCM and a vacuum, 12 runs (2 to 22 atoms): 5 to 724 s each on 4 vCPUs (AMD EPYC, Intel Xeon).", "search by a learned potential (OrbMol-v2) plus a model of solvation, 3 runs (2 to 10 atoms): 10 to 240 s each on 4 vCPUs (AMD EPYC).", "relaxation of the lowest candidates by B3LYP-D4 in C-PCM water, in PySCF, 5 runs (2 to 12 atoms): 12 to 159 s each on 4 vCPUs (AMD EPYC).", "vibrations by B3LYP-D4 in C-PCM water, in PySCF, 5 runs (2 to 12 atoms): 4 to 235 s each on 4 vCPUs (AMD EPYC, Intel Xeon)."]}